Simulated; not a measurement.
{"formula": "Cd7ZnTe8", "space_group": "F-43m", "property": "surface energy and band edges", "of": {"face": "(2 1 0)", "terminations": ["Te (out of 3 Te), with Te at 0.09 Å beneath it as cut", "2 Te (out of 3 Te), with Cd3Zn at 0.71 Å beneath it as cut"]}, "method": {"name": "r²SCAN+rVV10 on a slab, with HSE06 for the band edges that are marked so", "program": "dft", "known_error": "In our tests on ten faces, ionisation energies were on average 0.4 eV off in HSE06 and 0.8 in r²SCAN, and up to 1.1 and 1.7 too low (MgO), and seven faces' affinities 0.3 and 0.4 eV off on average, and up to 0.9 and 1.2; the surface energy is untested."}, "notes": ["The band edges are the crystal's own, and leave out the face's states in the gap, which either side may hold.", "The cut shares one plane's atoms unevenly between the two sides, and a face that ends in a whole plane can have very different values.", "The cut breaks 8.0 Cd–Te (2.80 to 2.83 Å) and 0.5 Zn–Te (2.68 Å) bonds per nm², for the two new faces together.", "The slab's two sides differ, so its energy and stress are their means, and any pair of numbers is in the order of the terminations.", "The slab is bare and stoichiometric. A learned potential (PET-OMat) chose its cut and starting positions, from which r²SCAN+rVV10 relaxed it, with its middle held. A reconstruction may have been missed.", "The remaining notes are on the crystal's structure and ground state.", "Without spin–orbit coupling, a narrow gap in r²SCAN+rVV10 of a compound of Sb, Te, Hg or Tl can be too wide as well as too narrow.", "With spin–orbit coupling a gap in r²SCAN+rVV10 is usually too narrow, so it needn't be nearer the real one than the gap without."], "caution": "Some of these results are doubtful; see the notes after them.", "values": {"mean_surface_energy_J_per_m2": 0.57, "ionisation_energy_eV": [5.88, 5.85], "electron_affinity_eV": [4.69, 4.66], "ionisation_energy_hse06_eV": [6.13, 6.1], "electron_affinity_hse06_eV": [4.52, 4.49], "filled_surface_states_above_valence_top_eV": 0.76, "mean_tensile_surface_stress_averaged_over_directions_N_per_m": 0.2, "outer_atoms_move_out_from_slab_middle_A": [{"Te": 0.38}, {"Te": {"least": 0.07, "greatest": 0.27}}]}, "structure": {"cell": {"a": 12.924}, "sites": [["Cd", "4a", 0, 0, 0], ["Cd", "24g", 0.0015, 0.25, 0.25], ["Zn", "4b", 0.5, 0.5, 0.5], ["Te", "16e", 0.3804, 0.3804, 0.3804], ["Te", "16e", 0.8749, 0.8749, 0.8749]], "relaxed_in": "r²SCAN+rVV10", "starting_structure": "an ordered model of a disordered alloy, made by putting other elements into a structure from the Materials Project or the Crystallography Open Database and relaxing it with the learned potential PET-OMat", "slab": {"atoms": 96, "thickness_A": 17.3, "surface_cell": {"a": 12.92, "b": 15.83, "gamma": 114.1}}}, "ground_state": {"method": "r²SCAN+rVV10", "program": "dft", "energy_above_hull_meV_per_atom": 7, "magnetic_order": "none"}, "notes_on_the_results": {"notes": ["Relaxing moves Cd atoms by up to 1.3 Å, so the values are of a face that has rearranged, and may no longer end as it was cut.", "The values leave out spin–orbit coupling, which takes the crystal's gap from 1.19 to 0.93 eV, and can move both band edges.", "Another cut of this face gives 0.57 J/m², as the mean of its two sides.", "Another cut of this face, which the learned potential puts about as low or lower, wasn't calculated to the end or failed a check.", "The remaining notes are on the crystal's structure and ground state.", "The ground state's band edges weren't searched for again with spin–orbit coupling, so its gap with that may be too wide."]}, "run_times": {"this_property": ["The learned potential PET-OMat, first guess at the structure, which DFT may not use (16 atoms): 8 s on 4 vCPUs (AMD EPYC).", "The learned potential PET-OMat, screening and relaxations of candidate slabs, 4 runs (at most 128 atoms): from 57 s (1 face) to 3.3 min (7 faces) on 16 vCPUs, summing to 7.5 min.", "r²SCAN+rVV10 single point, 27 runs: from 14 s (16 atoms, 36 k-points) to 10 min (96 atoms, 20 k-points, cell with vacuum) on 16 vCPUs, summing to 70 min.", "r²SCAN+rVV10 single point, 5 runs: from 27 s (16 atoms, 36 k-points) to 62 s (16 atoms, 72 k-points) on 4 vCPUs (AMD EPYC), summing to 3.7 min.", "r²SCAN+rVV10 relaxation in a fixed cell, 10 runs (4 k-points, cell with vacuum): from 34 s (32 atoms, 6 steps) to 4.4 min (96 atoms, 6 steps) on 16 vCPUs (AMD EPYC), summing to 22 min.", "r²SCAN+rVV10 single point with band energies, 5 runs (cell with vacuum): from 42 s (48 atoms, 9 k-points, bands at 8 k-points) to 9.1 min (96 atoms, 6 k-points, bands at 14 k-points) on 16 vCPUs, summing to 28 min.", "r²SCAN+rVV10 single point with band energies, 2 runs (16 atoms, bands at 1 k-point): 10 s (16 k-points) and 14 s (3×3×3 k-mesh) on 4 vCPUs (AMD EPYC).", "HSE06 single point (16 atoms, 3×3×3 k-mesh): 25 s on 16 vCPUs (AMD EPYC).", "HSE06 single point, 3 runs (cell with vacuum): from 22 min (32 atoms, 4 k-points) to 45 min (48 atoms, 2 k-points) on 16 vCPUs (AMD EPYC), summing to 91 min.", "HSE06 single point, 2 runs (64 atoms, 4 k-points, cell with vacuum): 2.0 to 4.0 h each on 32 vCPUs.", "Together these used 252 vCPU-hours.", "These runs were for 8 cuts of its faces together."]}}